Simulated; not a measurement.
{"formula": "HfTe4Br6", "space_group": "P-1", "property": "Bader charges", "method": {"name": "r²SCAN+rVV10, with Bader's analysis of the density", "program": "our DFT code", "known_error": "In our tests on over 100 crystals, our DFT code's and VASP's mean charges of an element differed by 0.01 e in the median, and by about 0.3 e at most, in perchlorates, where our DFT code's match a calculation with all the electrons."}, "notes": ["Sites are numbered by element in the order of the structure's list, and are given only where an element's atoms differ by 0.05 e or more.", "A Bader charge is not an oxidation state: in a salt it's usually smaller, and in an alloy it also counts how the atoms share the space.", "Our own script averages the atoms' charges, and gives any maximum of the density on a bond between two like atoms of a non-metal or metalloid to those atoms.", "The values leave out spin–orbit coupling.", "The remaining notes are on the crystal's structure and ground state.", "The crystal's structure is within 0.1 Å of space group C2/m."], "caution": "The crystal's structure or ground state is in some doubt; see the notes after the results.", "structure": {"cell": {"a": 6.984, "b": 7.72, "c": 7.685, "alpha": 81.87, "beta": 75.6, "gamma": 75.59}, "sites": [["Hf", "1a", 0, 0, 0], ["Te", "2i", 0.2976, 0.426, 0.4233], ["Te", "2i", 0.4998, 0.3074, 0.6909], ["Br", "2i", 0.21, 0.0365, 0.668], ["Br", "2i", 0.2138, 0.6705, 0.0326], ["Br", "2i", 0.2478, 0.1234, 0.123]], "relaxed_in": "r²SCAN+rVV10", "starting_structure": "a calculated one from the Alexandria database"}, "values": {"mean_charges_e": {"Hf": 2.32, "Te": 0.33, "Br": -0.61}, "charges_of_unlike_sites_e": {"Te1": 0.25, "Te2": 0.41}, "mean_basin_volumes_Å3": {"Hf": 12.5, "Te": 36.2, "Br": 37.5}}, "ground_state": {"method": "r²SCAN+rVV10", "program": "our DFT code", "energy_above_hull_meV_per_atom": 10, "magnetic_order": "none"}, "notes_on_the_results": {"notes": ["The remaining notes are on the crystal's structure and ground state.", "In our tests on crystals of molecules, so narrow a gap in r²SCAN+rVV10 was typically 25 to 40% narrower than HSE06's."]}, "run_times": {"this_property": ["Our DFT code, r²SCAN+rVV10 single point with Bader charges (11 atoms, 96 k-points): 18 s on 16 vCPUs (Intel Xeon)."]}}